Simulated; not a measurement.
{"formula": "Ta6Nb5Rh", "space_group": "Immm", "property": "Bader charges", "method": {"name": "r²SCAN, with Bader's analysis of the density", "program": "our DFT code", "known_error": "In our tests on over 100 crystals, our DFT code's and VASP's mean charges of an element differed by 0.01 e in the median, and by about 0.3 e at most, in perchlorates, where our DFT code's match a calculation with all the electrons."}, "notes": ["Sites are numbered by element in the order of the structure's list, and are given only where an element's atoms differ by 0.05 e or more.", "A Bader charge is not an oxidation state: in a salt it's usually smaller, and in an alloy it also counts how the atoms share the space.", "Our own script averages the atoms' charges, and gives any maximum of the density on a bond between two like atoms of a non-metal or metalloid to those atoms.", "Electrons between the atoms, as in an electride, count as an atom's unless the density has a maximum there.", "The values leave out spin–orbit coupling."], "values": {"mean_charges_e": {"Ta": 0.16, "Nb": 0.12, "Rh": -1.52}, "charges_of_unlike_sites_e": {"Ta1": 0.23, "Ta2": 0.12, "Nb1": 0.1, "Nb2": 0.17, "Nb3": 0.07}, "mean_basin_volumes_Å3": {"Ta": 17.7, "Nb": 16.8, "Rh": 20.5}}, "structure": {"cell": {"a": 4.672, "b": 6.555, "c": 13.76}, "sites": [["Ta", "4g", 0, 0.2529, 0], ["Ta", "8l", 0, 0.2488, 0.3346], ["Nb", "2b", 0, 0.5, 0.5], ["Nb", "4i", 0, 0, 0.1648], ["Nb", "4j", 0.5, 0, 0.3333], ["Rh", "2c", 0.5, 0.5, 0]], "relaxed_in": "r²SCAN", "starting_structure": "a calculated one from the Alexandria database"}, "ground_state": {"method": "r²SCAN", "program": "our DFT code", "energy_above_hull_meV_per_atom": 19, "magnetic_order": "none"}, "run_times": {"this_property": ["Our DFT code, r²SCAN single point with Bader charges (12 atoms, 432 k-points): 14 s on 16 vCPUs (AMD EPYC)."]}}